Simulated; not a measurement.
{"series": "Ru(CH3CH(CH2)CH3)Cl3* + H* → RuCl3* + CH3CH(CH3)CH3* (CH3CH(CH2)CH3 is isobutyl, C4H9), on the clean faces of conductors", "what_changes": "the face", "about": "These values are gathered from the members' own records, and the series may have further members that aren't given here. A pair of members is compared in the methods that have both. The methods disagree on it if two put it in opposite orders, each by more than any stated margin, and it's otherwise too close to tell if one is within that margin. Signs are counted likewise. A percentage is null where the mean size is within the margin. Agreement between methods doesn't show that they're right.", "quantities": [{"quantity": "the reaction's energy, in eV", "methods_and_checks": ["Plane-wave PAW DFT. rev-vdW-DF2 made the structures and vibrations, from starts that learned potentials proposed, and r²SCAN+rVV10, optB88-vdW and RPBE are single points on those structures. optB88-vdW is close kin to rev-vdW-DF2, so their agreement shows little, and RPBE has no dispersion, so it binds large fragments too weakly. A star marks what is adsorbed. Each fragment is alone in its cell on a clean face, where a film that grows is crowded and rough. Energies are electronic, with no zero-point energy unless they say so. Against 9 binding energies of H, O and small molecules on Ru, Rh and Ir, derived from measurements, the mean absolute error was 0.33 eV (29% of the mean size) in rev-vdW-DF2, 0.49 (43%) in r²SCAN+rVV10, 0.33 (29%) in optB88-vdW and 0.29 (25%) in RPBE. In rev-vdW-DF2, all of them were too strong. RPBE's error is mostly that of NH₃ and two alkanes, which it binds too weakly or not at all. In rev-vdW-DF2, 7 differences between them of over 0.2 eV (0.61 on average) were 25% off, and 100% had the right sign. So rev-vdW-DF2 missed our pass mark (0.2 eV and 25%, with differences under 50% off and 85% right in sign). Trends between faces are barely tested. No measured case had a halogen, a precursor or a large ligand, or was on Mo or a compound. In all 26 whole reactions that were checked against tabulated enthalpies (of metal halides, carbonyls and RuO₄), all four methods put the way from the gaseous precursor to the film too far uphill, by a mean 1.6 to 1.9 eV a molecule (47% to 57% of the mean size). Their spread doesn't show this error, and how it's shared among the steps is unknown."], "members": [{"member": "RuAl(100)", "note": "RuCl3* is 0.34 eV higher in rev-vdW-DF2 in the lowest pose found with no bond past the usual limit.", "rev-vdW-DF2": 0.21, "r²SCAN+rVV10": 0.32, "optB88-vdW": 0.2, "RPBE": -0.24}, {"member": "RuAl(110)", "rev-vdW-DF2": 0.53, "r²SCAN+rVV10": 0.72, "optB88-vdW": 0.46, "RPBE": 0.19}], "agreement": {"margin": 0.05, "all methods but RPBE": {"on_each_member's_sign": {"agree": 2, "disagree": 0}, "on_each_pair's_order": {"agree": 1, "disagree": 0}}, "all methods": {"on_each_member's_sign": {"agree": 1, "disagree": 1}, "on_each_pair's_order": {"agree": 1, "disagree": 0}}, "r²SCAN+rVV10 against rev-vdW-DF2": {"on_each_member's_sign": {"agree": 2, "disagree": 0}, "on_each_pair's_order": {"agree": 1, "disagree": 0}, "mean_difference": 0.15, "mean_absolute_difference_as_percent_of_the_mean_size": 40.5, "mean_absolute_difference_in_changes_between_members_as_percent_of_their_mean_size": 25.0}, "optB88-vdW against rev-vdW-DF2": {"on_each_member's_sign": {"agree": 2, "disagree": 0}, "on_each_pair's_order": {"agree": 1, "disagree": 0}, "mean_difference": -0.04, "mean_absolute_difference_as_percent_of_the_mean_size": 10.8, "mean_absolute_difference_in_changes_between_members_as_percent_of_their_mean_size": 18.8}, "RPBE against rev-vdW-DF2": {"on_each_member's_sign": {"agree": 1, "disagree": 1}, "on_each_pair's_order": {"agree": 1, "disagree": 0}, "mean_difference": -0.395, "mean_absolute_difference_as_percent_of_the_mean_size": 106.8, "mean_absolute_difference_in_changes_between_members_as_percent_of_their_mean_size": 34.4}}}, {"quantity": "the barrier, as the rise from the reactants to the highest of them, the top and the products, in eV", "methods_and_checks": ["Plane-wave PAW DFT. rev-vdW-DF2 made the structures and vibrations, from starts that learned potentials proposed, and r²SCAN+rVV10, optB88-vdW and RPBE are single points on those structures. optB88-vdW is close kin to rev-vdW-DF2, so their agreement shows little, and RPBE has no dispersion, so it binds large fragments too weakly. A star marks what is adsorbed. Each fragment is alone in its cell on a clean face, where a film that grows is crowded and rough. Energies are electronic, with no zero-point energy unless they say so. Against 15 barriers of small molecules on Ru, Rh, Ir and NiAl, derived from measurements (three are those of functionals that match molecular beams, one of them RPBE), the mean absolute error was 0.41 eV (46% of the mean size) in rev-vdW-DF2, 0.50 (55%) in r²SCAN+rVV10, 0.35 (39%) in optB88-vdW and 0.16 (18%) in RPBE. On average rev-vdW-DF2 put the 7 from the gas 0.56 eV (77%) too low, the 5 splittings on the surface 0.29 eV (31%) too low and the 3 recombinations 0.28 eV (22%) too high. In rev-vdW-DF2, 29 differences between them of over 0.2 eV (0.87 on average) were 58% off, and 86% had the right sign. So rev-vdW-DF2 missed our pass mark (0.2 eV and 25%, with differences under 50% off and 85% right in sign). RPBE met it. Trends between faces are barely tested. No measured case had a halogen, a precursor or a large ligand, or was on Mo or a silicide. In all 26 whole reactions that were checked against tabulated enthalpies (of metal halides, carbonyls and RuO₄), all four methods put the way from the gaseous precursor to the film too far uphill, by a mean 1.6 to 1.9 eV a molecule (47% to 57% of the mean size). Their spread doesn't show this error, and how it's shared among the steps is unknown."], "members": [{"member": "RuAl(100)", "note": "RuCl3* is 0.34 eV higher in rev-vdW-DF2 in the lowest pose found with no bond past the usual limit. The minimum just before the top, with the reactants side by side, lies 0.24 eV below them apart, so the barrier from there is that much higher.", "rev-vdW-DF2": 0.37, "r²SCAN+rVV10": 0.35, "optB88-vdW": 0.41, "RPBE": 0.31}, {"member": "RuAl(110)", "rev-vdW-DF2": 0.95, "r²SCAN+rVV10": 1.11, "optB88-vdW": 0.88, "RPBE": 0.8}], "agreement": {"margin": 0.05, "all methods but RPBE": {"on_each_member's_sign": {"agree": 2, "disagree": 0}, "on_each_pair's_order": {"agree": 1, "disagree": 0}}, "all methods": {"on_each_member's_sign": {"agree": 2, "disagree": 0}, "on_each_pair's_order": {"agree": 1, "disagree": 0}}, "r²SCAN+rVV10 against rev-vdW-DF2": {"on_each_member's_sign": {"agree": 2, "disagree": 0}, "on_each_pair's_order": {"agree": 1, "disagree": 0}, "mean_difference": 0.07, "mean_absolute_difference_as_percent_of_the_mean_size": 13.6, "mean_absolute_difference_in_changes_between_members_as_percent_of_their_mean_size": 31.0}, "optB88-vdW against rev-vdW-DF2": {"on_each_member's_sign": {"agree": 2, "disagree": 0}, "on_each_pair's_order": {"agree": 1, "disagree": 0}, "mean_difference": -0.015, "mean_absolute_difference_as_percent_of_the_mean_size": 8.3, "mean_absolute_difference_in_changes_between_members_as_percent_of_their_mean_size": 19.0}, "RPBE against rev-vdW-DF2": {"on_each_member's_sign": {"agree": 2, "disagree": 0}, "on_each_pair's_order": {"agree": 1, "disagree": 0}, "mean_difference": -0.105, "mean_absolute_difference_as_percent_of_the_mean_size": 15.9, "mean_absolute_difference_in_changes_between_members_as_percent_of_their_mean_size": 15.5}}}]}